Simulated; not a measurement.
{"material": "amorphous Al₇₂Si₂₈ oxynitride with 40% N", "nominal_atomic_percent": {"Al": 30.42, "N": 23.1, "O": 34.65, "Si": 11.83}, "how_its_cells_were_made": "The learned potential PET-MAD-S 1.6 cooled 6 melts of about 101 atoms (starting temperature 3500 to 4300 K) at 76 to 94 K/ps, with its pressure corrected to DFT's, to 45% of their starting temperature, and then to 300 K in a few ps. VASP, in r²SCAN+rVV10 without spin, then relaxed each glass's atoms and volume at 0 K. Springs kept the hot anions from pairing. So fast a quench leaves more disorder than a real glass has, and the composition may really crystallise or unmix.", "cell": "Number 6 of 6. One cell's values scatter about the glass's.", "atoms_in_the_cell": {"Al": 29, "N": 23, "O": 33, "Si": 12}, "structure": {"method": "A learned potential's quench, last relaxed in r²SCAN+rVV10 by our DFT code.", "cubic_cell_side_angstrom": 10.236, "positions_angstrom": {"Al": [[7.11, 3.59, 4.7], [4.4, 5.04, 9.0], [2.19, 0.88, 2.74], [2.52, 8.22, 1.88], [5.43, 7.91, 6.96], [8.81, 1.32, 10.11], [8.19, 9.45, 7.97], [10.16, 9.99, 1.5], [6.2, 3.48, 7.43], [1.07, 5.52, 9.18], [9.38, 6.59, 6.9], [0.47, 4.39, 6.09], [4.6, 4.98, 2.1], [6.18, 1.19, 9.64], [7.94, 3.69, 9.84], [2.6, 9.08, 6.47], [5.5, 0.34, 6.89], [1.32, 8.91, 4.27], [1.67, 1.85, 5.31], [9.67, 2.58, 2.88], [0.52, 8.45, 8.9], [9.78, 9.8, 5.96], [4.87, 1.61, 4.13], [3.72, 3.93, 5.68], [5.17, 7.33, 0.98], [3.65, 2.23, 8.19], [1.86, 4.9, 3.46], [0.23, 5.83, 1.46], [2.46, 3.42, 0.72]], "N": [[1.33, 10.19, 5.71], [9.02, 2.64, 8.86], [7.2, 2.3, 0.5], [8.65, 9.04, 1.77], [2.75, 8.0, 4.92], [5.5, 1.79, 8.01], [6.79, 9.18, 6.82], [5.33, 6.93, 5.47], [3.49, 8.02, 0.36], [7.67, 3.19, 6.43], [10.22, 4.46, 2.87], [5.6, 1.3, 2.54], [1.28, 9.44, 2.53], [6.87, 7.33, 0.05], [4.95, 6.69, 2.92], [7.39, 5.37, 4.13], [9.66, 8.4, 7.41], [9.81, 5.75, 5.31], [0.45, 9.98, 9.93], [7.91, 2.66, 3.34], [7.63, 10.06, 9.64], [2.18, 1.65, 1.04], [7.24, 8.2, 4.06]], "O": [[5.75, 0.4, 5.11], [4.72, 5.62, 0.44], [1.81, 3.84, 5.03], [4.74, 7.08, 8.35], [6.53, 4.61, 9.0], [2.52, 0.95, 8.58], [3.54, 3.47, 9.49], [3.66, 9.71, 2.42], [5.88, 3.9, 2.2], [5.25, 3.19, 4.93], [7.9, 6.43, 7.85], [0.44, 6.99, 10.0], [1.09, 4.52, 0.35], [1.73, 6.55, 2.39], [0.34, 5.32, 7.64], [3.05, 2.46, 6.55], [0.78, 1.75, 3.67], [8.43, 0.13, 4.91], [5.96, 9.0, 1.5], [4.77, 0.52, 0.1], [8.99, 0.66, 7.25], [2.75, 5.9, 8.85], [3.03, 4.15, 2.24], [0.11, 2.67, 6.37], [3.38, 5.37, 4.55], [9.18, 6.71, 2.68], [9.63, 1.46, 1.44], [4.65, 4.41, 7.25], [9.87, 8.45, 4.45], [3.15, 1.49, 4.14], [2.17, 8.28, 8.12], [4.24, 9.36, 7.01], [8.6, 5.25, 0.05]], "Si": [[8.94, 2.33, 7.21], [3.29, 7.46, 9.06], [1.79, 0.75, 9.95], [7.49, 6.09, 9.37], [9.09, 5.45, 3.83], [6.72, 2.53, 2.15], [8.75, 8.23, 3.25], [7.4, 8.84, 0.65], [4.93, 0.08, 1.64], [3.95, 6.91, 4.49], [6.37, 6.71, 4.13], [7.08, 9.57, 5.11]]}}, "density": {"method": "The volume that VASP's r²SCAN+rVV10 gave after the learned potential's quench.", "known_error": "It was 4% from the measured density (root mean square) in 45 oxide glasses and dense films.", "g_per_cm3": 3.05}, "thermal_conductivity": {"method": "Calculated by the harmonic theory of Allen and Feldman, in r²SCAN+rVV10 without spin, by our plane-wave PAW DFT code. That relaxed the cell's atoms again at its volume, to 0.003 eV/Å, and found its force constants by perturbation theory, at 500 eV and Γ. They were interpolated to 4×4×4 wavevectors, with the long-ranged forces of the Born charges. A mode's diffusivity sums its couplings to the others by the heat flux, and we gave that sum's delta function a Gaussian's standard deviation of 1.7 meV, which is four spacings of the lower half of the modes. The modes have Bose–Einstein statistics, and the structure is frozen at every temperature. Anharmonicity, the long free paths of sound waves, any electrons' heat and a film's interfaces are left out.", "known_error": "It usually reads low, and it failed its check on films. For about 55 bulk oxide glasses at room temperature, it gave a median 0.8 of the measured value, and 0.65 to 1.1 for eight in ten. About a quarter of those were measured as diffusivities, which we multiplied by our own heat capacities. For 19 oxide and nitride films the median was 0.8 too, but that range was 0.5 to 1.6, and it predicted the changes between one laboratory's films no better than assuming none. In–Zn and In–Ga–Zn oxides read 0.45 to 0.75, and no oxide of Hf or Zr could be checked. Other temperatures are nearly unchecked, and the cold values can be much lower still, as Si₃N₄'s was at 100 K.", "cautions": ["Some of these results are doubtful; see the notes after them."], "at_300_k_w_per_m_k": 1.43, "along_x_y_and_z_at_300_k_w_per_m_k": [1.41, 1.46, 1.42], "by_temperature_w_per_m_k": {"100 K": 0.533, "150 K": 0.859, "200 K": 1.11, "250 K": 1.29, "300 K": 1.43, "400 K": 1.61, "500 K": 1.71, "600 K": 1.78}, "notes_on_the_results": {"cautions": ["In this cell, halving or doubling the Gaussian changes the value at 100 K by 11%."]}}, "dielectric_response": {"method": "Perturbation theory in r²SCAN+rVV10 by our DFT code, on a shifted 2×2×2 mesh, with the ions' part from the harmonic modes at Γ. One soft mode can dominate that part in a cell.", "known_error": "These weren't themselves checked against measurements. In 356 oxide cells both constants were a median 2% above those of a method in VASP, whose static constant erred by about 25% against measured oxides. That one was 1.6 to 1.8 times too high for five of nine films with much La or Zr, and only 0.4 to 0.6 of the four highest measured constants, those of Nb₂O₅, SrTa₂O₆, LaLuO₃ and a bismuth borate.", "electronic_dielectric_constant": 3.33, "static_dielectric_constant": 8.21, "mean_born_charges_e": {"Al": 2.76, "N": -2.26, "O": -1.97, "Si": 3.08}}, "run_times": ["r²SCAN+rVV10 relaxation, perturbation theory with a field and Allen–Feldman sums in our DFT code (97 atoms): 374 s on 16 vCPUs (AMD EPYC)."]}